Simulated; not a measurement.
{"formula": "HfZrO4", "space_group": "Cmmm", "property": "a dopant's or impurity's charge states, levels and formation energy", "of": {"defect": "Li on Zr's site"}, "series": ["Guests on Zr's site in HfZrO4 (Cmmm)", "Li on Zr's site in different crystals"], "results": {"r²SCAN": {"method": {"name": "r²SCAN supercell at one k-point, searched from several starting structures in PBEsol, corrected for its size, and set against HSE06's band edges, with the energies of the states that are stable or nearly so from a larger supercell of 144 atoms", "program": "VASP 6.6.1 for the supercells and the alignment of the band edges, and our DFT code for the host's permittivities, gap in HSE06 and competing phases, with our own scripts for the search, the relaxations and the size correction", "known_error": "As it's run here, against 16 measured levels of s and p elements on a site (12 in Si or Ge), this method was 0.09 eV off on average, or 7% of the gap (34% at worst), where guessing mid-gap is 31% off. That passed our mark. It gave no value for 2 more. The tests of the method as it's run here weren't blind: the calculation, and our rules for which values count, were refined after results on those cases had been seen, though nothing was fitted to them. Localised holes have come out as much as 0.8 eV too deep, which for Zn in Ga₂O₃ was 108% of the measured depth. Formation energies were checked only for 8 interstitial 3d metals in Si, and were 0.43 eV (16%) from measured ones on average, and mostly too low.", "formation_energies": "They are VASP's, all raised by 0.07 eV, which is our DFT code's difference from it on single points at a charge of −3, each with its own elements. That is because VASP's PAW files here are lighter. At a charge of +2 the shifted energy still lies about 0.30 eV above our DFT code's."}, "values": {"host_band_gap_in_HSE06_eV": 5.3, "stable_charges": [2, 1, -2, -3], "further_charges_may_be_stable": true, "transition_levels": [{"charges": "+2/+1", "above_valence_band_eV": 0.89, "below_conduction_band_eV": 4.41}, {"charges": "+1/-2", "rests_on": "the carrier's orbital in the distorted cell without it, which avoids self-interaction", "above_valence_band_eV": 1.01, "below_conduction_band_eV": 4.29}, {"charges": "-2/-3", "rests_on": "the carrier's orbital in the distorted cell without it, which avoids self-interaction", "above_valence_band_eV": 1.2, "below_conduction_band_eV": 4.1, "kind": "hole localised at the defect"}], "formation_energy_with_fermi_level_at_valence_band_top_eV": {"+2": 3.31, "+1": 4.2, "0": 5.31, "-1": 6.62, "-2": 7.23, "-3": 8.43}, "formation_energy_with_fermi_level_in_mid_gap_eV": 0.48, "growth_for_these_energies": {"favours_the_defect": "most", "chemical_potentials_from_elements_at_0_K_eV": {"Li": -2.77, "Zr": -9.04}, "in_equilibrium_with": ["the phases into which the crystal would decompose, in its place", "O₂ gas at 1000 K and 1 bar", "solid Li₂HfO₃ from the Materials Project", "solid ZrO₂ from the Materials Project", "solid HfO₂ from the Materials Project"]}, "unpaired_electrons": {"+2": 1, "+1": 0, "-2": 1, "-3": 0}, "capture_of_a_carrier": {"charge_before": -2, "captures": "electron", "zero_phonon_line_eV": 4.1, "relaxation_energy_eV": 1.5, "mean_phonon_energy_meV": 54, "huang_rhys_factor": 27.9, "classical_barrier_to_nonradiative_capture_eV": 1.12, "emission_peak_if_radiative_eV": 2.6, "emission_width_at_300_K_eV": 0.76}}, "bader_charges": {"method": "Bader's partition of r²SCAN's density in our DFT code, on VASP's structures and spins, in units of e. They are usually much smaller than formal charges.", "by_the_cell's_charge": {"+2": {"guest": 0.9, "atom_that_it_replaces": 2.72, "nearest_neighbours": [{"element": "O", "count": 3, "mean_charge": -1.34, "in_the_perfect_crystal": -1.36}]}, "+1": {"guest": 0.9, "atom_that_it_replaces": 2.72, "nearest_neighbours": [{"element": "O", "count": 4, "mean_charge": -1.03, "in_the_perfect_crystal": -1.36}]}, "−3": {"guest": 0.92, "atom_that_it_replaces": 2.72, "nearest_neighbours": [{"element": "O", "count": 6, "mean_charge": -1.33, "in_the_perfect_crystal": -1.36}]}}}, "second_code": {"method": "Our DFT code repeated the stable states in r²SCAN as single points on VASP's structures and spins, with its own PAW files and its own energies of the elements. It then searched each for a lower electronic state, with the spin free and the atoms held. The structures, the band edges, any change in a larger supercell and any hydrogen-like estimate are taken from the first calculation, so those aren't checked. For a localised carrier only the closed shell at its structure was repeated, since its energy is taken from that.", "levels_above_valence_band": {"(+2/+1)": {"VASP_eV": 0.89, "dft_eV": 1.01, "difference_as_percent_of_the_gap": 2.2}, "(+1/−2)": {"VASP_eV": 1.01, "dft_eV": 1.07, "difference_as_percent_of_the_gap": 1.1}, "(−2/−3)": {"VASP_eV": 1.2, "dft_eV": 1.2, "difference_as_percent_of_the_gap": 0.0}}, "formation_energy_from_the_elements_in_mid_gap": {"VASP_eV": 6.69, "dft_eV": 6.76, "difference_as_percent": 1.0}, "search_by_charge": {"+2": "It found no state more than 0.05 eV lower.", "+1": "It found no state more than 0.05 eV lower.", "−3": "It found no state more than 0.05 eV lower."}}, "g0w0": {"method": "Our DFT code ran G₀W₀ from r²SCAN, without spin–orbit coupling, on the host's own cell, with a k-mesh of 5×3×3, and on the defect's closed shells, with the supercell's 72 sites and one k-point. A closed shell's quasiparticle gives the level with the atoms held, and our own code corrects that for the cell's size, taking its charge as a point. VASP's energy of the relaxation that follows is added where an electron leaves, and subtracted where one arrives. A level that takes several electrons at once is the mean of its steps. These levels weren't converged in the cell's size or checked against measurements, and a d or f level can depend strongly on the functional from which G₀W₀ starts.", "host's_gap_eV": 5.73, "levels": {"(+2/+1)": {"r²SCAN's_level_as_percent_of_HSE06's_gap": 17, "no_value_in_G₀W₀": "Some of the charge went to a band."}}}}, "HSE06": {"method": {"name": "HSE06 supercell at one k-point, with the atoms relaxed from where r²SCAN left them after a search in PBEsol, and also from where the other hybrid did, and corrected for its size, with r²SCAN's changes of energy in a larger supercell of 144 atoms", "program": "Our DFT code, after the semilocal runs in VASP 6.6.1, with our own scripts for the search, the relaxations and the size correction", "known_error": "As it's run here, against 18 measured levels of s and p elements on a site (13 in Si or Ge), this method was 0.08 eV off on average, or 9% of the gap (36% at worst), and mostly too high, where guessing mid-gap is 32% off. That passed our mark. The tests of the method as it's run here weren't blind: the calculation, and our rules for which values count, were refined after results on those cases had been seen, though nothing was fitted to them. It usually binds a localised hole less deeply than the study in r²SCAN does."}, "values": {"host_band_gap_eV": 5.36, "stable_charges": [3, 2, 1, -3], "transition_levels": [{"charges": "+3/+2", "above_valence_band_eV": 0.31, "below_conduction_band_eV": 5.05}, {"charges": "+2/+1", "above_valence_band_eV": 1.0, "below_conduction_band_eV": 4.36}, {"charges": "+1/-3", "above_valence_band_eV": 1.22, "below_conduction_band_eV": 4.14}], "further_charges_may_be_stable": true}}, "DD-RSH-CAM": {"method": {"name": "DD-RSH-CAM supercell at one k-point, with the atoms relaxed from where r²SCAN left them after a search in PBEsol, and also from where the other hybrid did, and corrected for its size, with r²SCAN's changes of energy in a larger supercell of 144 atoms", "program": "Our DFT code, after the semilocal runs in VASP 6.6.1, with our own scripts for the search, the relaxations and the size correction", "known_error": "As it's run here, against 16 measured levels of s and p elements on a site (13 in Si or Ge), this method was 0.10 eV off on average, or 10% of the gap (42% at worst), and mostly too high, where guessing mid-gap is 31% off. That passed our mark. It gave no value for 2 more. The tests of the method as it's run here weren't blind: the calculation, and our rules for which values count, were refined after results on those cases had been seen, though nothing was fitted to them. Localised holes have come out over 1 eV too deep, which for Li in MgO is over 150% of the measured depth."}, "values": {"host_band_gap_eV": 6.52, "stable_charges": [2, 1, -3], "further_charges_may_be_stable": true, "transition_levels": [{"charges": "+2/+1", "above_valence_band_eV": 1.8, "below_conduction_band_eV": 4.73}, {"charges": "+1/-3", "above_valence_band_eV": 2.03, "below_conduction_band_eV": 4.5}]}}}, "agreement": "The functionals r²SCAN, HSE06 and DD-RSH-CAM agree that this defect can turn positive (a donor level) or negative (an acceptor level), but not on its charges: in r²SCAN it is stable at a charge of +2, +1, −2 and −3; in HSE06 at +3, +2, +1 and −3; in DD-RSH-CAM at +2, +1 and −3. A level counts here however deep it is, and needn't dope the crystal. In DD-RSH-CAM a state at a disputed charge isn't counted, so that difference may not be real. Further charges may be stable in each. Of the levels that can be compared, (+2/+1) differs most: r²SCAN, HSE06 and DD-RSH-CAM put it 17%, 19% and 28% of the way up their gaps, and differ by 11% of the gap. These results aren't independent: the hybrids start from r²SCAN's structures and spins, or from each other's, and try no other charge, and r²SCAN takes HSE06's band edges.", "formation_energy_from_the_elements_in_mid_gap": {"about": "The guest comes from its element at 0 K, and any atom that it replaces returns to its own, so no compound limits their chemical potentials. The Fermi level is in the middle of HSE06's gap, and each method has its own lowest charge there. The elements have r²SCAN's structures and magnetic orders in each method, but for weak moments and moves worth under 0.05 eV, and any change that r²SCAN found in a larger supercell is added in each. Unless it's noted otherwise, the r²SCAN and rev-vdW-DF2 values are VASP's, shifted by our DFT code's difference from it on single points in r²SCAN. The HSE06 value comes from the same code and supercells as its levels, with no dispersion forces. The rev-vdW-DF2 value comes from single points in VASP on r²SCAN's structures and spins, at each charge within 0.5 eV of the lowest in r²SCAN. HSE06's and rev-vdW-DF2's formation energies haven't been checked against measurements. HSE06's value rests on elemental Zr, and a hybrid is poorly suited to a metal with partly filled d bands.", "r²SCAN": {"program": "VASP, shifted towards our DFT code", "charge": -3, "energy_eV": 6.76}, "HSE06": {"program": "our DFT code", "charge": -3, "energy_eV": 6.83, "by_charge_with_fermi_level_at_valence_band_top_eV": {"+3": 8.67, "+2": 8.99, "+1": 9.98, "−3": 14.87}}, "rev-vdW-DF2": {"program": "VASP, shifted towards our DFT code", "charge": -3, "energy_eV": 6.12}, "agreement": {"on_the_sign": "they agree", "spread_eV": 0.71, "spread_as_percent_of_the_mean_size": 11}}, "explaining_quantities": {"about": "These are for the first supercell, and the charges that came out stable, except those whose energy is only an estimate. Each functional relaxes from the last one's structure, and stops once it's predicted to gain under 8 meV more (16 in r²SCAN, after its first step), so distances may be a few hundredths of an Å off its own minimum, or still the last one's. One k-point can split bonds that should be equal, by as much as 6% for a soft centre in a narrow gap, and so a splitting of that size doesn't show a real distortion. A guest's move off its site may be false too. Orbitals are Kohn–Sham ones at the supercell's one k-point, which misses the band edges, and count from that functional's own valence-band top with no correction for the cell's charge, so they aren't transition levels. The nearest atoms needn't all be bonded.", "host_band_edges_on_r²SCAN's_structure_with_the_mean_potentials_aligned": {"r²SCAN": {"valence_band_top_eV": 0.0, "conduction_band_bottom_eV": 4.17}, "HSE06": {"valence_band_top_eV": -0.7, "conduction_band_bottom_eV": 4.59}}, "host_static_permittivity_in_r²SCAN_principal_values": [27.3, 30.3, 32.2], "r²SCAN": {"moments_and_shares": "within VASP's atomic spheres", "nearest_atoms_of_the_replaced_atom_Å": {"O": [2.11, 2.11, 2.11, 2.11, 2.11, 2.11]}, "by_charge": {"+2": {"nearest_atoms_Å": {"O": [1.82, 1.88, 1.89, 2.33, 2.4, 2.93]}, "guest_off_its_site_Å": 1.29, "largest_move_of_a_host_atom_Å": 2.0, "the_cell's_moment_μB": 1, "moment_on_the_guest_μB": 0.0, "highest_filled_orbital": {"eV": -0.13, "percent_on_the_guest": 0}, "lowest_empty_orbital": {"eV": 0.43, "percent_on_the_guest": 0}}, "+1": {"nearest_atoms_Å": {"O": [1.85, 1.89, 1.92, 2.04, 2.63, 2.78]}, "guest_off_its_site_Å": 1.03, "largest_move_of_a_host_atom_Å": 1.96, "the_cell's_moment_μB": 0, "highest_filled_orbital": {"eV": 0.11, "percent_on_the_guest": 1}, "lowest_empty_orbital": {"eV": 3.36, "percent_on_the_guest": 0}}, "-2": {"nearest_atoms_Å": {"O": [2.03, 2.19, 2.21, 2.22, 2.25, 2.28]}, "guest_off_its_site_Å": 0.12, "largest_move_of_a_host_atom_Å": 0.13, "percent_of_the_trapped_carrier_on_the_guest": 0}, "-3": {"no_atom_moved_in_this_functional": true, "nearest_atoms_Å": {"O": [2.12, 2.19, 2.21, 2.24, 2.25, 2.3]}, "guest_off_its_site_Å": 0.06, "largest_move_of_a_host_atom_Å": 0.15, "the_cell's_moment_μB": 0, "highest_filled_orbital": {"eV": -0.07, "percent_on_the_guest": 0}, "lowest_empty_orbital": {"eV": 4.3, "percent_on_the_guest": 0}}}}, "HSE06": {"moments_and_shares": "Hirshfeld's and Voronoi's, in our DFT code", "nearest_atoms_of_the_replaced_atom_Å": {"O": [2.1, 2.1, 2.1, 2.1, 2.11, 2.11]}, "by_charge": {"+3": {"nearest_atoms_Å": {"O": [1.8, 1.86, 1.94, 2.11, 2.75], "Hf": [2.86]}, "guest_off_its_site_Å": 1.52, "largest_move_of_a_host_atom_Å": 2.04, "the_cell's_moment_μB": 0, "highest_filled_orbital": {"eV": -0.13, "percent_on_the_guest": 0}, "lowest_empty_orbital": {"eV": 1.9, "percent_on_the_guest": 1}}, "+2": {"nearest_atoms_Å": {"O": [1.81, 1.89, 1.9, 2.31, 2.43, 2.93]}, "guest_off_its_site_Å": 1.32, "largest_move_of_a_host_atom_Å": 2.02, "the_cell's_moment_μB": 1, "moment_on_the_guest_μB": 0.0, "highest_filled_orbital": {"eV": -0.12, "percent_on_the_guest": 0}, "lowest_empty_orbital": {"eV": 1.99, "percent_on_the_guest": 1}}, "+1": {"nearest_atoms_Å": {"O": [1.85, 1.9, 1.91, 2.03, 2.67, 2.74]}, "guest_off_its_site_Å": 0.99, "largest_move_of_a_host_atom_Å": 1.99, "the_cell's_moment_μB": 0, "highest_filled_orbital": {"eV": 0.22, "percent_on_the_guest": 1}, "lowest_empty_orbital": {"eV": 5.16, "percent_on_the_guest": 1}}, "-3": {"nearest_atoms_Å": {"O": [2.12, 2.19, 2.2, 2.23, 2.24, 2.29]}, "guest_off_its_site_Å": 0.06, "largest_move_of_a_host_atom_Å": 0.15, "the_cell's_moment_μB": 0, "highest_filled_orbital": {"eV": -0.11, "percent_on_the_guest": 0}, "lowest_empty_orbital": {"eV": 5.46, "percent_on_the_guest": 0}}}}, "DD-RSH-CAM": {"moments_and_shares": "Hirshfeld's and Voronoi's, in our DFT code", "nearest_atoms_of_the_replaced_atom_Å": {"O": [2.09, 2.09, 2.09, 2.09, 2.11, 2.11]}, "by_charge": {"+3": {"is_settled": false, "nearest_atoms_Å": {"O": [1.81, 1.9, 1.91, 2.24, 2.67, 2.93]}, "guest_off_its_site_Å": 1.34, "largest_move_of_a_host_atom_Å": 2.04, "the_cell's_moment_μB": 0, "highest_filled_orbital": {"eV": -0.12, "percent_on_the_guest": 0}, "lowest_empty_orbital": {"eV": 3.12, "percent_on_the_guest": 0}}, "+2": {"nearest_atoms_Å": {"O": [1.81, 1.89, 1.9, 2.3, 2.45, 2.93]}, "guest_off_its_site_Å": 1.33, "largest_move_of_a_host_atom_Å": 2.05, "the_cell's_moment_μB": 1, "moment_on_the_guest_μB": 0.0, "highest_filled_orbital": {"eV": -0.12, "percent_on_the_guest": 0}, "lowest_empty_orbital": {"eV": 3.78, "percent_on_the_guest": 1}}, "+1": {"nearest_atoms_Å": {"O": [1.85, 1.91, 1.92, 2.03, 2.68, 2.75]}, "guest_off_its_site_Å": 0.98, "largest_move_of_a_host_atom_Å": 2.02, "the_cell's_moment_μB": 0, "highest_filled_orbital": {"eV": 0.14, "percent_on_the_guest": 1}, "lowest_empty_orbital": {"eV": 6.39, "percent_on_the_guest": 1}}, "-3": {"nearest_atoms_Å": {"O": [2.15, 2.21, 2.23, 2.25, 2.26, 2.31]}, "guest_off_its_site_Å": 0.06, "largest_move_of_a_host_atom_Å": 0.18, "the_cell's_moment_μB": 0, "highest_filled_orbital": {"eV": -0.09, "percent_on_the_guest": 0}, "lowest_empty_orbital": {"eV": 6.64, "percent_on_the_guest": 0}}}}}, "structure": {"host": {"relaxed_in": "r²SCAN", "relaxed_by": "our DFT code", "cell": {"a": 6.855, "b": 6.871, "c": 3.238}, "sites": [["Hf", "2a", 0, 0, 0], ["Zr", "2c", 0.5, 0, 0.5], ["O", "4g", 0.3043, 0, 0], ["O", "4j", 0, 0.1935, 0.5]], "starting_structure": "a calculated one from the Materials Project"}, "defect_in_r²SCAN": {"supercell_vectors_Å": [[6.855, -6.871, 0.0], [-6.855, -6.871, 0.0], [0.0, 0.0, -9.715]], "the_16_nearest_atoms_from_the_guest_by_charge_Å": {"+2": [["O", -1.08, -1.46, 0.0], ["O", 0.31, 0.76, -1.69], ["O", 0.37, 0.75, 1.7], ["O", 2.26, -0.56, 0.0], ["O", -1.89, 1.46, 0.17], ["O", -1.26, 2.65, 0.14], ["Hf", 2.32, 0.78, -1.64], ["O", -2.36, 1.14, 1.43], ["Hf", 2.38, 0.77, 1.64], ["O", 2.45, 2.06, 0.0], ["Hf", -1.07, -2.67, -1.58], ["Hf", -1.08, -2.67, 1.59], ["O", 1.02, -2.71, -1.63], ["O", 1.02, -2.72, 1.63], ["Zr", -0.91, 0.75, 3.17], ["Zr", -0.83, 0.73, -3.32]], "+1": [["O", -0.86, -1.64, 0.0], ["O", 0.53, 0.58, -1.72], ["O", 0.6, 0.55, 1.73], ["O", -1.6, 1.26, 0.13], ["O", 2.53, -0.72, 0.0], ["O", -2.17, 0.97, 1.44], ["O", -1.03, 2.62, 0.1], ["Hf", 2.53, 0.61, -1.63], ["Hf", 2.59, 0.6, 1.64], ["O", 2.64, 1.9, 0.01], ["Zr", -0.77, 0.58, 3.12], ["Hf", -0.86, -2.85, -1.58], ["Hf", -0.86, -2.85, 1.59], ["Zr", -0.6, 0.55, -3.36], ["O", 1.23, -2.87, -1.63], ["O", 1.23, -2.88, 1.63]], "-2": [["O", 0.04, 2.03, -0.02], ["O", -1.37, -0.11, 1.7], ["O", 0.04, -2.21, -0.02], ["O", -1.38, -0.11, -1.74], ["O", 1.45, -0.12, 1.71], ["O", 1.46, -0.11, -1.75], ["Zr", 0.04, -0.13, 3.13], ["Zr", 0.04, -0.13, -3.16], ["Hf", 0.04, 3.23, 1.56], ["Hf", 0.04, 3.22, -1.6], ["O", -3.41, 1.23, -0.02], ["Hf", -3.34, -0.11, 1.6], ["O", 3.49, 1.23, -0.02], ["O", -3.42, -1.44, -0.02], ["Hf", -3.34, -0.11, -1.64], ["Hf", 3.41, -0.11, 1.59]], "-3": [["O", 0.04, -2.12, -0.02], ["O", -1.37, 0.04, 1.7], ["O", 0.04, 2.21, -0.03], ["O", -1.38, 0.03, -1.76], ["O", 1.46, 0.03, 1.71], ["O", 1.46, 0.03, -1.77], ["Zr", 0.04, 0.04, 3.13], ["Zr", 0.04, 0.04, -3.18], ["O", -3.41, -1.29, -0.03], ["O", -3.41, 1.37, -0.03], ["Hf", 0.04, -3.33, 1.56], ["Hf", 0.04, -3.33, -1.61], ["Hf", -3.33, 0.04, 1.59], ["O", 3.49, -1.29, -0.03], ["Hf", -3.34, 0.04, -1.65], ["O", 3.48, 1.37, -0.03]]}}}, "notes": {"on all the methods": ["Charges from +3 to −3 were calculated, in a supercell of 72 atoms whose images lie 9.7 Å apart. There, at one mean-value k-point, away from Γ, VASP relaxed 95 defect structures with PBEsol, and then, with r²SCAN, the best at each charge that the defect held. A relaxation stops, often at its first step in the second functional, once it is predicted to gain under 4 meV more in the first or 8 meV in the second (16 after its first step), and that gain is counted. One that runs out of steps may have up to 50 meV left. The size correction (after Kumagai and Oba) uses a static permittivity of 27 to 32 by axis. Of the structures in PBEsol, 52 began from random distortions, at charges of +2, +1, 0, −1 and −3, and 47 of these came to no usable end. Where PBEsol left other forms near the best there, the lowest few were relaxed in r²SCAN too. Last, four in PBEsol began from the best structure of a nearby charge. That stage found no clearly lower state that is counted.", "Only the nearest neighbours are listed, so longer bonds may be left out.", "Every value leaves out spin–orbit coupling, which in r²SCAN hardly changes the host's gap.", "The host was relaxed with its symmetry kept. On a coarser k-mesh that both codes took, VASP's gap with the supercell's PAW files differs from our DFT code's in HSE06 by −0.014 eV (−0.3%), and in DD-RSH-CAM by −0.007 eV (−0.1%).", "DD-RSH-CAM's share of exact exchange comes from the electronic permittivity in r²SCAN, and wasn't made self-consistent. Fitted to the screening in the random-phase approximation on r²SCAN's bands, its inverse range is 1.44 Å⁻¹.", "The search can still miss a lower structure. In 91 settled defects of a random sample, twelve further random starting structures at each charge that they held lowered the least energy at some Fermi level by over 0.1 eV in 11, in r²SCAN's first supercell. The median of those falls was 0.4 eV (17% of the gap), and the largest 1.9 eV. Counting unstable charges too, 27 of 424 states fell by over 0.1 eV. This record's values include no such further random structures.", "To scale any error here, 0.1 eV is 1.9% of this crystal's gap in HSE06. The tests and other runs of ours that the methods' notes cite mostly used earlier builds of the programs."], "on r²SCAN": ["Aligned by the mean electrostatic potential, HSE06's valence-band top lies 0.70 eV below r²SCAN's, and its conduction-band bottom 0.42 eV above r²SCAN's, whose gap is 4.17 eV with the supercell's settings. Unless it is said below, a deep level stays put while those edges move, so its depth changes by that edge's shift.", "With r²SCAN, VASP also relaxed the states that are stable or nearly so in a larger supercell, of 144 atoms whose images lie 13.7 Å apart, and corrected them likewise. That changed their energies by −0.09 eV at +2, −0.02 eV at +1, −0.05 eV at 0, −0.11 eV at −1, −0.10 eV at −2 with the hole trapped and +0.02 eV at −3. The results include those changes, while the structures are the first cell's. Any other charge takes the change of the nearest one that was repeated without a trapped carrier. Counting from the valence-band top, the first cell alone gave (+2/+1) at 0.82 eV; (+1/−2) at 1.04 eV; (−2/−3) at 1.07 eV. A still larger cell might move (−2/−3) by up to as much again, either way.", "The level (+1/−2) takes more than one electron at once (negative U), and there the charge 0 lies 0.10 eV higher and −1 lies 0.40 eV higher. At the level (−2/−3) the hole is localised on a single O (one with 2 Hf and 1 Li neighbours). Its energy is taken from the orbital that it empties, in the distorted cell with that orbital filled, since r²SCAN would spread it out, and moves with the valence-band top from r²SCAN to HSE06.", "At a charge of −3, it has 6 O at 2.12 to 2.30 Å, where Zr had 6 O at 2.10 Å. At a charge of +1, it has 4 O at 1.85 to 2.04 Å, where Zr had 6 O at 2.10 Å (of which 2 O are now 2.78 to 2.82 Å away), and lies 1.0 Å off the site, and one O atom has moved 2.0 Å off its site, and two O have formed a bond of 1.46 Å. At a charge of +2, with one unpaired electron and 74% of the atoms' spin on two O, it has 3 O at 1.82 to 1.89 Å, where Zr had 6 O at 2.10 Å (of which 3 O are now 2.40 to 2.98 Å away), and lies 1.3 Å off the site, and one O atom has moved 2.0 Å off its site, and two O have formed a bond of 1.34 Å. At a charge of −2 the defect has the localised hole. 80% of its orbital is on one O. The O's 2 bonds to Hf, of 1.99 Å, lengthen by 0.20 Å, and its bond to Li, of 2.12 Å, lengthens by 0.09 Å.", "At a charge of −1 it or the atoms near it can rearrange, but the best such structure that was found misses being stable by 0.40 eV where it comes nearest: it has 6 O at 1.98 to 2.31 Å, where Zr had 6 O at 2.10 Å, and one O atom has moved 1.1 Å off its site, and two O have formed a bond of 1.51 Å.", "These energies put the crystal 53 meV per atom above its competing phases of other formulas, so it is taken as level with them, which narrows the chemical potentials' range or fixes them.", "At a charge of −2 the defect can capture an electron from the conduction-band bottom, which frees 4.10 eV. The atoms then move, by 3.5 amu^½ Å in mass-weighted distance, and give 1.50 eV to phonons, so the emission peaks at 2.60 eV. That relaxation includes its change of −0.05 eV from the first supercell to the larger one in r²SCAN, since that cell changed the two charges' energies unequally. Of the first supercell's 1.55 eV, 0.39 eV is the correction for the cell's size, mostly for the ions' polarisation beyond it. The motion and its forces are only those within the cell. By the forces that set off that motion, the phonons' mean energy is 54 meV, and so the Huang–Rhys factor is 28. That makes the band 0.67 eV wide at half its height in the cold, and 0.76 eV at 300 K. The two states' parabolas cross 1.1 eV up, which is the classical barrier to capture without light. Any error in HSE06's gap passes into these energies. Stiff modes rule the phonons' mean energy, so the Huang–Rhys factor is a lower bound. The electron is taken from its band's edge, though by this method it first traps itself in this crystal, by 0.37 eV, which would lower the zero-phonon line by as much. In our tests of an earlier version of this method in GaN, emission peaks were 0.15 to 0.9 eV too low, or 4 to 26% of its gap.", "By this method a hole also traps itself in the perfect crystal, by 0.34 eV, so no more than the rest of its depth binds it to the defect.", "O₂ is taken as no richer than at 1000 K and 1 bar, and all else is at 0 K. With the Fermi level less than 2.49 eV below the conduction-band bottom its energy is below zero, so it would form until it had pushed the Fermi level back. No growth is in equilibrium with so unstable a crystal. ", "HSE06 often makes so wide a gap too narrow, by a few tenths of an eV or, in the widest, by over 2 eV, so levels may lie further from one edge or both than is given, and one just inside the true gap may be missed. The edges' error also passes into the formation energies of charged states, and of those with a shallow or localised carrier.", "The chemical potentials rest on energies at 0 K in r²SCAN, by our DFT code, of the elements, the host and any competing phases, each relaxed within its symmetry and searched for lower magnetic states in small cells. Those phases were picked from lists of known and predicted crystals by earlier calculations and learned potentials' estimates, so one may have been missed. Unmeasured cells that seem to be only the host with a little of the guest weren't counted.", "The potentials depend on a compound of which our lists have no measured structure. If it isn't really so stable, the defect would usually cost less.", "Between the charges +2 and +1 this Li's Bader charge changes by only 0.01 e, so the carriers that make that difference probably lie mostly on the host's atoms.", "Between the charges +1 and −3 this Li's Bader charge changes by only 0.02 e, so the carriers that make that difference probably lie mostly on the host's atoms.", "This Li has no valence electron left to give once the defect's charge is −3, so at +1 the further holes are on the host's atoms."], "on HSE06": ["Our DFT code then relaxed the perfect cell and eight of the defect's structures in HSE06, on the same lattice. The perfect cell's atoms moved by up to 0.01 Å, which gained 0.09 eV, and the defect's structures were given the same moves beforehand. The valence-band top and the gap of 5.36 eV are HSE06's by our DFT code for the crystal's own cell, whose atoms were relaxed likewise, but on a k-mesh and with its symmetry kept. That widened the gap by 0.06 eV.", "At each structure's end our DFT code searched for a lower electronic state, with the net spin free. The atoms were held in that search, so it can miss a state that is lower only once they have moved. For the states that count it found none more than 0.03 eV lower.", "At a charge of +3 the defect was also relaxed from the structure and spin that it has in DD-RSH-CAM, which gave the state that counts, whose gain on relaxing is from there.", "With r²SCAN, VASP also relaxed the states that are stable or nearly so in a larger supercell, of 144 atoms whose images lie 13.7 Å apart, and corrected them likewise. That changed their energies by −0.09 eV at +2, −0.02 eV at +1, −0.05 eV at 0, −0.11 eV at −1, −0.10 eV at −2 and +0.02 eV at −3. HSE06 wasn't run in that cell, and its energies at those charges are given the same changes. A still larger cell might move a level by up to as much again, either way. Any other charge takes the change of the nearest one that was repeated without a trapped carrier. Where its own hole is spread and not trapped, that state takes the change of the one without it.", "As the Fermi level rises through the gap, the defect's charge goes from +3 to +2, then +1, then −3. (+3/+2) lies 0.31 eV above the valence-band top and 5.05 eV below the conduction-band bottom. (+2/+1) lies 1.00 eV above the valence-band top and 4.36 eV below the conduction-band bottom. (+1/−3) lies 1.22 eV above the valence-band top and 4.14 eV below the conduction-band bottom. It takes more than one electron at once (negative U), and there the charge 0 lies 0.11 eV higher, −1 lies 0.39 eV higher and −2 lies 0.31 eV higher.", "Counting from the valence-band top, the study from r²SCAN's energies, in HSE06's gap of 5.30 eV on r²SCAN's structure, has (+2/+1) at 0.89 eV; (+1/−2) at 1.01 eV; (−2/−3) at 1.20 eV. That study's energy at a charge of −2 isn't plain r²SCAN's, whose self-interaction tends to spread a carrier. The trapped hole's energy is taken from its orbital, as calculated in the same structure without that carrier.", "At a charge of −3, it has 6 O at 2.12 to 2.29 Å, where Zr had 6 O at 2.10 Å. At a charge of +1, it has 4 O at 1.85 to 2.03 Å, where Zr had 6 O at 2.10 Å (of which 2 O are now 2.75 Å away), and lies 1.0 Å off the site, and one O atom has moved 2.0 Å off its site, and two O have formed a bond of 1.41 Å. At a charge of +2, with one unpaired electron and 79% of the atoms' spin on two O, it has 3 O at 1.81 to 1.90 Å, where Zr had 6 O at 2.10 Å (of which 3 O are now 2.43 to 3.00 Å away), and lies 1.3 Å off the site, and one O atom has moved 2.0 Å off its site, and two O have formed a bond of 1.30 Å. At a charge of +3, it has 4 O at 1.80 to 2.11 Å, where Zr had 6 O at 2.10 Å (of which 3 O are now 2.75 to 3.15 Å away), and lies 1.5 Å off the site, and one O atom has moved 2.0 Å off its site, and two O have formed a bond of 1.31 Å.", "At a charge of −1 it can rearrange, but the best such structure that was found misses being stable by 0.39 eV where it comes nearest: it has 6 O at 1.97 to 2.31 Å, where Zr had 6 O at 2.10 Å, and lies 0.3 Å off the site, and one O atom has moved 1.1 Å off its site, and two O have formed a bond of 1.47 Å.", "The defect's own relaxation in HSE06 gained 0.86 eV at +3, 0.08 eV at +2, 0.08 eV at +1, 0.05 eV at 0, 0.03 eV at −1, 0.01 eV at −2 and 0.00 eV at −3. With self-interaction taken out, the study in r²SCAN traps a hole 1.20 eV from the valence-band top, at a charge of −2. Methods can differ by half an eV or more on such a carrier, even on one structure.", "The following capture's numbers are only for information, and aren't settled, since one of its two states isn't counted as stable. At a charge of +1 the defect can capture an electron from the conduction-band bottom, which frees 4.03 eV. The atoms then rearrange, by 9.8 amu^½ Å in mass-weighted distance, and give 3.90 eV to phonons, so the emission peaks at 0.13 eV. Of that relaxation, 0.33 eV is the correction for the cell's size, mostly for the ions' polarisation beyond it. The motion and its forces are only those within the cell. An atom moves by 1.5 Å or more, even to the nearest copy of the final structure. Any error in HSE06's gap passes into these energies. So this capture's relaxation probably includes a step from one well to another, which one pair of parabolas doesn't describe, and no phonon energy, Huang–Rhys factor, barrier or width is given. This capture is at the level (+1/0), 1.33 eV above the valence-band top and 4.03 eV below the conduction-band bottom. That isn't among the levels above, since the state at a charge of 0 misses being stable by 0.11 eV where it comes nearest. In that state, with one unpaired electron and 90% of the atoms' spin on two O, it has 3 O at 1.87 to 2.11 Å, where Zr had 6 O at 2.10 Å (of which 3 O are now 2.35 to 2.45 Å away), and lies 0.5 Å off the site, and one O atom has moved 1.3 Å off its site, and two O have formed a bond of 1.31 Å.", "HSE06 often makes so wide a gap too narrow, by a few tenths of an eV or, in the widest, by over 2 eV, so levels may lie further from one edge or both than is given, and one just inside the true gap may be missed.", "The search didn't go past a charge of +3, at which two O are bonded to each other. Such a state can often take a further hole, so a higher charge may be stable.", "The search can miss holes that are trapped on separate anions, and the hybrid was given a further start for them only where its notes say so, on one choice of atoms. So a state with several holes may lie lower than any here, by some tenths of an eV or more, which would move or add levels on the valence band's side.", "This Li has no valence electron left to give once the defect's charge is −3, so at +1 and +3 the further holes are on the host's atoms."], "on DD-RSH-CAM": ["Our DFT code then relaxed the perfect cell and eight of the defect's structures in DD-RSH-CAM, on the same lattice. The perfect cell's atoms moved by up to 0.02 Å, which gained 0.13 eV, and the defect's structures were given the same moves beforehand. The valence-band top and the gap of 6.52 eV are DD-RSH-CAM's by our DFT code for the crystal's own cell, whose atoms were relaxed likewise, but on a k-mesh and with its symmetry kept. That widened the gap by 0.09 eV. DD-RSH-CAM's share of exact exchange falls from 100% at short range to 22% at long range, which is the inverse of the crystal's electronic permittivity, and is half way between at 0.3 Å. Where a band edge is made of d levels whose shell isn't full, DD-RSH-CAM's gap can be far too wide: by 1 to 3 eV in the monoxides from MnO to NiO (Liu et al., 2020, J. Phys.: Condens. Matter 32, 015502). In our tests it is 0.7 eV too wide in TiO₂, whose shell is empty, and in LiCoO₂, whose cobalt has no moment, it is 6.5 eV where HSE06 gives 4.2.", "At a charge of +3 the last holes include some on the host's atoms, up to 5.1 Å from the guest. Their level of 0.79 eV is hardly deeper, if at all, than that of a hole in the perfect crystal, which we estimate at 1.14 eV. So that charge isn't counted. Whether a charge more positive than +2 is stable isn't known.", "At each structure's end our DFT code searched for a lower electronic state, with the net spin free. The atoms were held in that search, so it can miss a state that is lower only once they have moved. For the states that count it found none more than 0.03 eV lower.", "At a charge of +3 the defect was also relaxed from the structure and spin that it has in HSE06, which gave the state that counts, whose gain on relaxing is from there.", "With r²SCAN, VASP also relaxed the states that are stable or nearly so in a larger supercell, of 144 atoms whose images lie 13.7 Å apart, and corrected them likewise. That changed their energies by −0.09 eV at +2, −0.02 eV at +1, −0.05 eV at 0, −0.11 eV at −1, −0.10 eV at −2 and +0.02 eV at −3. DD-RSH-CAM wasn't run in that cell, and its energies at those charges are given the same changes. A still larger cell might move a level by up to as much again, either way. Any other charge takes the change of the nearest one that was repeated without a trapped carrier. Where its own hole is spread and not trapped, that state takes the change of the one without it.", "As the Fermi level rises through the gap, the defect's charge seems to go from +3 to +2, then +1, then −3. (+3/+2) isn't settled, and came out 0.79 eV above the valence-band top and 5.73 eV below the conduction-band bottom. (+2/+1) lies 1.80 eV above the valence-band top and 4.73 eV below the conduction-band bottom. (+1/−3) lies 2.03 eV above the valence-band top and 4.50 eV below the conduction-band bottom. It takes more than one electron at once (negative U), and there the charge 0 lies 0.03 eV higher, −1 lies 0.42 eV higher and −2 lies 0.02 eV higher.", "Counting from the valence-band top, the study from r²SCAN's energies, in HSE06's gap of 5.3 eV, has (+2/+1) at 0.89 eV; (+1/−2) at 1.01 eV; (−2/−3) at 1.20 eV. That puts (+2/+1) 4.41 eV, (+1/−2) 4.29 eV and (−2/−3) 4.10 eV below HSE06's conduction-band bottom. That study's energy at a charge of −2 isn't plain r²SCAN's, whose self-interaction tends to spread a carrier. The trapped hole's energy is taken from its orbital, as calculated in the same structure without that carrier.", "At a charge of −3, it has 6 O at 2.15 to 2.31 Å, where Zr had 6 O at 2.09 Å. At a charge of +1, it has 4 O at 1.85 to 2.03 Å, where Zr had 6 O at 2.09 Å (of which 2 O are now 2.76 Å away), and lies 1.0 Å off the site, and one O atom has moved 2.0 Å off its site, and two O have formed a bond of 1.39 Å. At a charge of +2, with one unpaired electron and 87% of the atoms' spin on two O, it has 3 O at 1.81 to 1.90 Å, where Zr had 6 O at 2.09 Å (of which 3 O are now 2.45 to 3.04 Å away), and lies 1.3 Å off the site, and one O atom has moved 2.1 Å off its site, and two O have formed a bond of 1.26 Å. At a charge of +3, it has 3 O at 1.81 to 1.91 Å, where Zr had 6 O at 2.09 Å (of which 3 O are now 2.67 to 3.10 Å away), and lies 1.3 Å off the site, and one O atom has moved 2.0 Å off its site, and two O have formed a bond of 1.28 Å.", "At a charge of −1 it can rearrange, but the best such structure that was found misses being stable by 0.42 eV where it comes nearest: it has 6 O at 1.98 to 2.34 Å, where Zr had 6 O at 2.09 Å, and lies 0.3 Å off the site, and one O atom has moved 1.1 Å off its site, and two O have formed a bond of 1.45 Å.", "The defect's own relaxation in DD-RSH-CAM gained 0.08 eV at +3, 0.21 eV at +2, 0.17 eV at +1, 0.14 eV at 0, 0.08 eV at −1, 0.04 eV at −2 and 0.03 eV at −3. With self-interaction taken out, the study in r²SCAN traps a hole 1.20 eV from the valence-band top, at a charge of −2. Methods can differ by half an eV or more on such a carrier, even on one structure.", "The following capture's numbers are only for information, and aren't settled, since one of its two states isn't counted as stable. At a charge of +1 the defect can capture an electron from the conduction-band bottom, which frees 4.47 eV. The atoms then rearrange, by 10.2 amu^½ Å in mass-weighted distance, and give 4.05 eV to phonons, so the emission peaks at 0.42 eV. Of that relaxation, 0.33 eV is the correction for the cell's size, mostly for the ions' polarisation beyond it. The motion and its forces are only those within the cell. An atom moves by 1.5 Å or more, even to the nearest copy of the final structure. Any error in DD-RSH-CAM's gap passes into these energies. So this capture's relaxation probably includes a step from one well to another, which one pair of parabolas doesn't describe, and no phonon energy, Huang–Rhys factor, barrier or width is given. This capture is at the level (+1/0), 2.05 eV above the valence-band top and 4.47 eV below the conduction-band bottom. That isn't among the levels above, since the state at a charge of 0 misses being stable by 0.03 eV where it comes nearest. In that state, with one unpaired electron and 93% of the atoms' spin on two O, it has 3 O at 1.86 to 2.12 Å, where Zr had 6 O at 2.09 Å (of which 3 O are now 2.38 to 2.49 Å away), and lies 0.6 Å off the site, and one O atom has moved 1.3 Å off its site, and two O have formed a bond of 1.29 Å.", "The search can miss holes that are trapped on separate anions, and the hybrid was given a further start for them only where its notes say so, on one choice of atoms. So a state with several holes may lie lower than any here, by some tenths of an eV or more, which would move or add levels on the valence band's side.", "This Li has no valence electron left to give once the defect's charge is −3, so at +1 and +3 the further holes are on the host's atoms."]}, "run_times": ["HSE06 single point, with a search for lower states, in our DFT code, 2 runs (72 atoms): 719 to 1,085 s each on 8 vCPUs (AMD EPYC, Intel Xeon).", "HSE06 relaxation, with a search for lower states, in our DFT code, 11 runs (72 atoms): 541 to 5,841 s each on 8 vCPUs (AMD EPYC, Intel Xeon).", "HSE06 band edges of the host in our DFT code (6 atoms): 9 s on 16 vCPUs (AMD EPYC).", "HSE06 relaxation of the host's own cell in our DFT code (6 atoms): 38 s on 8 vCPUs (Intel Xeon).", "HSE06 band edges of the host in our DFT code (6 atoms): 15 s on 8 vCPUs (AMD EPYC).", "DD-RSH-CAM single point, with a search for lower states, in our DFT code, 2 runs (72 atoms): 1,127 to 1,540 s each on 8 vCPUs (Intel Xeon).", "DD-RSH-CAM relaxation, with a search for lower states, in our DFT code, 11 runs (72 atoms): 742 to 4,423 s each on 8 vCPUs (AMD EPYC, Intel Xeon).", "DD-RSH-CAM band edges of the host in our DFT code (6 atoms): 15 s on 16 vCPUs (AMD EPYC).", "DD-RSH-CAM relaxation of the host's own cell in our DFT code (6 atoms): 37 s on 8 vCPUs (AMD EPYC).", "DD-RSH-CAM band edges of the host in our DFT code (6 atoms): 45 s on 8 vCPUs (Intel Xeon).", "HSE06 single point of a reference in our DFT code, 2 runs (1 to 2 atoms): 10 to 41 s each on 8 vCPUs (AMD EPYC).", "r²SCAN single point, with a search for lower states, in our DFT code, 5 runs (72 atoms): 46 to 156 s each on 8 vCPUs (AMD EPYC, Intel Xeon).", "r²SCAN single point of a reference in our DFT code, 2 runs (1 to 2 atoms): 3 to 8 s each on 8 vCPUs (AMD EPYC).", "G₀W₀ of the host in our DFT code (6 atoms): 7 s on 16 vCPUs (AMD EPYC).", "G₀W₀ of a doped supercell in our DFT code (72 atoms): 630 s on 16 vCPUs (Intel Xeon)."]}